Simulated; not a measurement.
{"formula": "Pb4Zr2Ta2O13", "space_group": "P1", "property": "refractive index and optical absorption", "method": {"name": "r²SCAN by independent particles, moved to HSE06's gap, without excitons, local fields, phonons or spin–orbit coupling", "program": "dft", "known_error": "In our tests on 54 crystals with direct gaps over 1.2 eV, it missed the refractive index measured below the gap by 3% on average, while Abbe numbers were about a quarter too high, and absorption near the edge was often only half the measured."}, "notes": ["If p, d or f levels of Pb form a band edge, spin–orbit coupling mixes them, which can brighten a weak or forbidden transition, though not one that parity forbids.", "The onsets share the error of HSE06's gap. In our tests on 25 oxides of early transition metals to which it gave 2 to 4 eV, HSE06 missed the measured gap, mostly an edge of absorption, by 0.4 eV on average, and was usually too wide.", "The remaining notes are on the crystal's structure and ground state.", "The gap in r²SCAN is typically 20 to 30% too narrow, by our tests.", "With spin–orbit coupling a gap in r²SCAN is usually too narrow, so it needn't be nearer the real one than the gap without."], "caution": "Some of these results are doubtful; see the notes after them.", "values": {"refractive_index_at_long_wavelengths": 2.27, "electronic_permittivity": 5.13, "refractive_index_at_589_nm": 2.35, "refractive_index_at_589_nm_by_polarisation": {"along a": 2.34, "at 44° from b": 2.34, "at 58° from c": 2.37}, "birefringence_at_long_wavelengths": 0.027, "birefringence_at_589_nm": 0.036, "abbe_number": 20, "onset_of_direct_absorption_at_1_per_μm_eV": 3.58, "onset_above_band_gap_eV": 0.74, "onset_of_direct_absorption_at_10_per_μm_eV": 4.15, "direct_absorption_at_589_nm_per_μm": 0, "efficiency_of_an_ideal_solar_cell_0.5_μm_thick_by_direct_absorption_percent": 0.8}, "structure": {"cell": {"a": 7.605, "b": 7.61, "c": 7.609, "alpha": 90.02, "beta": 119.96, "gamma": 119.99}, "sites": [["Pb", "1a", 0, 0, 0], ["Pb", "1a", -0.0403, 0.48, 0.0283], ["Pb", "1a", 0.4498, 0.5188, -0.0183], ["Pb", "1a", 0.502, 0.5006, 0.5016], ["Zr", "1a", -0.0349, 0.4975, 0.5009], ["Zr", "1a", 0.4647, 0.9978, 0.0011], ["Ta", "1a", -0.0302, 1.0023, 0.4966], ["Ta", "1a", 0.4717, 0.9953, 0.5045], ["O", "1a", 0.0964, 0.3035, 0.5743], ["O", "1a", 0.1915, 0.0538, 0.8155], ["O", "1a", 0.2107, 0.0564, 0.4413], ["O", "1a", 0.2268, 0.3699, 0.1323], ["O", "1a", 0.218, 0.6873, 0.424], ["O", "1a", 0.2295, 0.6672, 0.8309], ["O", "1a", 0.3264, 0.9451, 0.1889], ["O", "1a", 0.6009, 0.0706, 0.8088], ["O", "1a", 0.6888, 0.3074, 0.5497], ["O", "1a", 0.7112, 0.9386, 0.5596], ["O", "1a", 0.7164, 0.9237, 0.195], ["O", "1a", 0.7357, 0.32, 0.1783], ["O", "1a", 0.8217, 0.6832, 0.4454]], "relaxed_in": "r²SCAN", "starting_structure": "a guess, made by putting other elements into another crystal's structure, and relaxing or resizing it with learned potentials"}, "ground_state": {"method": "r²SCAN", "program": "dft", "energy_above_hull_meV_per_atom": 0, "magnetic_order": "none"}, "notes_on_the_results": {"notes": ["Every transition is moved up by 0.80 eV, which makes the least direct gap 3.42 eV, as in HSE06. The band gap in HSE06 is 2.84 eV, and without phonons nothing is absorbed between the two.", "The transition across r²SCAN's least direct gap, at Γ, is weak: its Kane energy 2|p|²/m is 0.20 eV, as a mean over polarisations. The first transition at that point whose mean Kane energy is 1 eV or more lies 0.53 eV higher.", "The polarisations' onsets lie close together: their spread, from where one reaches 1 per μm to where all do, is 0.03 eV.", "Up to 10 eV, the mean ε₂, smoothed, has peaks of 1.5 at 4.4 eV and 10 at 6.3 eV.", "Sunlight (AM1.5G) offers 2.8 mA/cm² above the band gap of 2.84 eV, of which a film 500 nm thick on a mirror, with no reflection at its front, absorbs 0.4. With only the radiative loss of a perfect absorber with that gap, a film's efficiency would be 0.8%. That counts only direct absorption. With so indirect a gap a real film also absorbs with a phonon's help, as silicon does, and could be far more efficient.", "Spin–orbit coupling, which is left out, narrows the least direct gap by 0.13 eV, and may move the onsets by as much.", "The remaining notes are on the crystal's structure and ground state.", "The crystal's relaxation moved far from the starting structure.", "The crystal's structure is within 0.1 Å of space group Cm."]}, "run_times": {"this_property": ["HSE06 single point with band energies (21 atoms, 3×3×3 k-mesh, bands at 4 k-points): 3.0 min on 16 vCPUs (AMD EPYC).", "r²SCAN single point with independent-particle optics, 2 runs (21 atoms, 60 k-points): 35 s (1 k-point for the optics, 54 empty bands) and 3.5 min (86 empty bands) on 16 vCPUs.", "Together these used 1.9 vCPU-hours."]}}